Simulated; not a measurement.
{"material": "amorphous Sc₀.₆Ti₀.₄O₁.₇ on Si", "family": "amorphous insulators on silicon, germanium and other cubic channels", "design": {"channel": "Si", "host": "Sc", "guest": "Ti", "share": 0.4, "nitrogen": 0}, "what": "one periodic stack of amorphous Sc₀.₆Ti₀.₄O₁.₇ and Si(001), with two interfaces", "formula": "Sc26Ti17O89Si88", "method": "A stack is periodic, with two abrupt interfaces on Si(001), and has no native oxide, interlayer, hydrogen or fixed charge. The insulator has just enough extra anions to take the electrons of the faces' cut bonds. The insulator was melted and quenched between the faces by the learned potential PET-MAD, with every mass set to 25 u, under restraints that keep the channel whole, its back bonds free of anions, the anions apart and the film unpolarised. Then r²SCAN relaxed it for up to about eight steps at one k-point, with the channel's inner planes held, and lined up the two sides by the potentials at their atoms. The insulator's edges are medians over 6 cells of the glass alone, which PET-MAD quenched and r²SCAN relaxed. They are from PBE0 with 1/ε∞ of exact exchange, in one snapshot of PET-MAD's zero-point and 300 K vibrations. The channel's edges are HSE06's at r²SCAN's lattice, with the valence edge raised as spin–orbit coupling raises r²SCAN's. The code is our DFT code, but for the channel's lattice and spin–orbit shift and the glass's ε∞, which are VASP's.", "check_against_measurements": {"summary": "This method failed its check, against internal photoemission from one group on 12 channels and photoemission from seven groups on silicon. Between channels, a change in the insulator's conduction edge over the channel's valence edge was 0.68 eV off (root mean square), where 0.5 was allowed and predicting no change gives 0.70. A change of insulator was 0.69 eV off for electrons, against 0.64, and 0.87 for holes, against 0.92. Without silica, both were about twice as far off as predicting no change. Against internal photoemission, the conduction edges of insulators other than silica lay 0.5 eV too low on silicon, on average, and 0.5 eV too high on germanium. Barriers for holes were 0.7 eV too high on average, and Al₂O₃'s and HfO₂'s on silicon 0.9 to 2.3 eV too high. Nine of the alloy channels weren't compared, SiGe among them. The channel's gap, which the barrier for electrons subtracts, is unchecked, as are the density, the permittivity and the bonds.", "properties": {}}, "caveats": ["The potential feels no long-range field, and it sets where the ions near the interface end up, and so the interface's dipole. Melting eight pairs again in r²SCAN moved their mean barriers by up to 0.7 eV, and the standard errors leave that out.", "A stack has a gap if r²SCAN gives it over 0.3 eV at its one k-point. The others are averaged in, and the mean is unsound if they are the majority.", "By our own rule, a cell is partly crystallised if its cations' strongest Bragg peak is over half a perfect crystal's. Glassy ones have 0.15 to 0.4 of it, and some lie between.", "The hybrid's gaps of these glasses can miss those of real films by about 2 eV either way. Silica's is 9.9 eV against a measured 8.9 (Afanas'ev and Stesmans, 2000)."], "against_photoemission": "This very pair wasn't compared. In the check's Sc₂O₃ on Si, the insulator's conduction edge over the channel's valence edge is 0.33 eV below one group's measured value, and the barrier for holes is 0.51 eV above what follows from that group's gap of the insulator. This design may miss by another amount.", "this_stack": {"electron_barrier_ev": 0.668, "hole_barrier_ev": 3.448, "r2scan_gap_at_one_k_point_ev": 0.547}, "mean_of_all_stacks": {"electron_barrier_ev": 0.532, "hole_barrier_ev": 3.584, "percent_with_a_gap": 70.0}, "partly_crystallised": false, "strongest_bragg_peak_of_the_cations": 0.445, "mean_atom_of_the_channel_faces": {"bonds_to_insulator_anions": 2.0, "bonds_to_insulator_cations": 0.0, "bonds_along_the_face": 0.0, "share_with_under_four_bonds": 0.0}, "largest_force_left_ev_angstrom": 0.095, "quench_ps": 14.1, "structure_from_learned_potential": {"lattice_angstrom": [[10.88, 0.0, 0.0], [0.0, 10.88, 0.0], [0.0, 0.0, 30.225]], "sites_fractional": [["Si", 0.9726, 0.9723, 0.4597], ["Si", 0.2796, 0.2634, 0.4537], ["Si", 0.0231, 0.5289, 0.4504], ["Si", 0.2301, 0.7353, 0.4527], ["Si", 0.5425, 0.0248, 0.4531], ["Si", 0.7282, 0.2523, 0.4504], ["Si", 0.4799, 0.4814, 0.4574], ["Si", 0.7786, 0.7558, 0.4475], ["Si", 0.1301, 0.3722, 0.41], ["Si", 0.3853, 0.1228, 0.4079], ["Si", 0.1213, 0.8792, 0.4089], ["Si", 0.3766, 0.6268, 0.4096], ["Si", 0.6188, 0.3839, 0.4047], ["Si", 0.8778, 0.1283, 0.4119], ["Si", 0.6336, 0.8739, 0.4068], ["Si", 0.8881, 0.6274, 0.4003], ["Si", 0.002, 0.2499, 0.3635], ["Si", 0.2514, 0.0015, 0.3631], ["Si", 0.0076, 0.758, 0.3584], ["Si", 0.2518, 0.5005, 0.3625], ["Si", 0.5001, 0.2509, 0.36], ["Si", 0.7553, 0.0041, 0.3619], ["Si", 0.5013, 0.7508, 0.3626], ["Si", 0.7512, 0.5024, 0.3601], ["Si", 0.125, 0.125, 0.315], ["Si", 0.375, 0.375, 0.315], ["Si", 0.125, 0.625, 0.315], ["Si", 0.375, 0.875, 0.315], ["Si", 0.625, 0.125, 0.315], ["Si", 0.875, 0.375, 0.315], ["Si", 0.625, 0.625, 0.315], ["Si", 0.875, 0.875, 0.315], ["Si", 0.0, 0.0, 0.27], ["Si", 0.25, 0.25, 0.27], ["Si", 0.0, 0.5, 0.27], ["Si", 0.25, 0.75, 0.27], ["Si", 0.5, 0.0, 0.27], ["Si", 0.75, 0.25, 0.27], ["Si", 0.5, 0.5, 0.27], ["Si", 0.75, 0.75, 0.27], ["Si", 0.125, 0.375, 0.225], ["Si", 0.375, 0.125, 0.225], ["Si", 0.125, 0.875, 0.225], ["Si", 0.375, 0.625, 0.225], ["Si", 0.625, 0.375, 0.225], ["Si", 0.875, 0.125, 0.225], ["Si", 0.625, 0.875, 0.225], ["Si", 0.875, 0.625, 0.225], ["Si", 0.0, 0.25, 0.18], ["Si", 0.25, 0.0, 0.18], ["Si", 0.0, 0.75, 0.18], ["Si", 0.25, 0.5, 0.18], ["Si", 0.5, 0.25, 0.18], ["Si", 0.75, 0.0, 0.18], ["Si", 0.5, 0.75, 0.18], ["Si", 0.75, 0.5, 0.18], ["Si", 0.125, 0.125, 0.135], ["Si", 0.375, 0.375, 0.135], ["Si", 0.125, 0.625, 0.135], ["Si", 0.375, 0.875, 0.135], ["Si", 0.625, 0.125, 0.135], ["Si", 0.875, 0.375, 0.135], ["Si", 0.625, 0.625, 0.135], ["Si", 0.875, 0.875, 0.135], ["Si", 0.004, 0.0008, 0.0893], ["Si", 0.2478, 0.2467, 0.0898], ["Si", 0.0027, 0.5005, 0.0884], ["Si", 0.2464, 0.7495, 0.0884], ["Si", 0.5025, 0.001, 0.0904], ["Si", 0.7517, 0.2458, 0.089], ["Si", 0.5021, 0.5002, 0.088], ["Si", 0.7518, 0.7453, 0.0894], ["Si", 0.1222, 0.3668, 0.0431], ["Si", 0.3741, 0.1213, 0.0455], ["Si", 0.1228, 0.8762, 0.042], ["Si", 0.3697, 0.623, 0.0426], ["Si", 0.6272, 0.3678, 0.0432], ["Si", 0.8828, 0.1251, 0.0432], ["Si", 0.6296, 0.8766, 0.046], ["Si", 0.8802, 0.6273, 0.042], ["Si", 0.9759, 0.2708, 0.9931], ["Si", 0.2613, 0.9918, 0.9977], ["Si", 0.9836, 0.7723, 0.9937], ["Si", 0.2703, 0.464, 0.9997], ["Si", 0.4797, 0.2584, 0.9992], ["Si", 0.7788, 0.9778, 0.0012], ["Si", 0.4733, 0.7818, 0.0044], ["Si", 0.7702, 0.4797, 0.0007], ["Ti", 0.7791, 0.5064, 0.5099], ["Ti", 0.1507, 0.9236, 0.7441], ["Sc", 0.1367, 0.5963, 0.9095], ["O", 0.8113, 0.3348, 0.8307], ["O", 0.8728, 0.9558, 0.7188], ["O", 0.4468, 0.3826, 0.5863], ["O", 0.2037, 0.762, 0.6362], ["O", 0.3818, 0.1771, 0.7722], ["O", 0.6032, 0.4746, 0.739], ["O", 0.2016, 0.489, 0.9543], ["O", 0.2822, 0.9353, 0.8745], ["O", 0.6982, 0.3183, 0.6252], ["O", 0.327, 0.4337, 0.756], ["Sc", 0.9839, 0.1409, 0.6994], ["Sc", 0.0305, 0.6941, 0.62], ["Sc", 0.4023, 0.7734, 0.7633], ["Ti", 0.655, 0.5922, 0.7777], ["O", 0.5936, 0.8583, 0.5781], ["O", 0.2861, 0.8597, 0.7205], ["O", 0.0083, 0.2246, 0.9426], ["Ti", 0.6419, 0.6591, 0.9191], ["O", 0.014, 0.2392, 0.8532], ["Ti", 0.8382, 0.4345, 0.6156], ["O", 0.2318, 0.4932, 0.8462], ["Ti", 0.8687, 0.8776, 0.8905], ["O", 0.4338, 0.8462, 0.6498], ["O", 0.8666, 0.7993, 0.8364], ["O", 0.0899, 0.2992, 0.6874], ["Sc", 0.1337, 0.5894, 0.7994], ["O", 0.0208, 0.9562, 0.8824], ["O", 0.3831, 0.3692, 0.9892], ["O", 0.3275, 0.6249, 0.5771], ["O", 0.7019, 0.5496, 0.9605], ["O", 0.2919, 0.4689, 0.6736], ["Sc", 0.7138, 0.346, 0.7031], ["Ti", 0.1743, 0.4155, 0.7215], ["Ti", 0.5529, 0.9606, 0.6623], ["O", 0.238, 0.1914, 0.4971], ["O", 0.2266, 0.2367, 0.5999], ["O", 0.7506, 0.344, 0.4933], ["O", 0.5297, 0.0648, 0.8677], ["Sc", 0.1426, 0.8549, 0.8405], ["O", 0.0987, 0.5589, 0.7271], ["O", 0.877, 0.8788, 0.9757], ["O", 0.5161, 0.6581, 0.7979], ["O", 0.6906, 0.8393, 0.6633], ["Sc", 0.8613, 0.8326, 0.7713], ["O", 0.1989, 0.9932, 0.7952], ["O", 0.6271, 0.0749, 0.6258], ["O", 0.5319, 0.742, 0.9568], ["O", 0.0665, 0.688, 0.8553], ["Sc", 0.3623, 0.6687, 0.6459], ["Ti", 0.601, 0.0102, 0.5558], ["O", 0.2811, 0.797, 0.497], ["O", 0.8683, 0.8613, 0.4706], ["O", 0.9407, 0.5022, 0.4953], ["O", 0.0601, 0.7897, 0.5637], ["O", 0.3769, 0.3745, 0.4671], ["O", 0.5602, 0.8009, 0.8762], ["O", 0.7461, 0.9838, 0.8833], ["O", 0.8068, 0.1795, 0.6866], ["O", 0.632, 0.2239, 0.7509], ["Ti", 0.8591, 0.871, 0.6637], ["O", 0.4716, 0.919, 0.801], ["O", 0.0119, 0.0084, 0.5094], ["O", 0.7273, 0.5561, 0.8312], ["O", 0.7995, 0.7155, 0.9052], ["O", 0.1292, 0.6267, 0.4656], ["O", 0.7052, 0.2693, 0.9011], ["Ti", 0.4849, 0.1657, 0.7262], ["Ti", 0.4649, 0.5306, 0.5667], ["O", 0.125, 0.0205, 0.6945], ["O", 0.5824, 0.0121, 0.7194], ["O", 0.7678, 0.6857, 0.7479], ["Sc", 0.3987, 0.5819, 0.8492], ["O", 0.3697, 0.8838, 0.981], ["Ti", 0.8939, 0.6185, 0.8511], ["O", 0.7237, 0.9498, 0.7935], ["O", 0.7676, 0.532, 0.5703], ["O", 0.2048, 0.0578, 0.9553], ["O", 0.9335, 0.2878, 0.6086], ["O", 0.5312, 0.5218, 0.5069], ["O", 0.8048, 0.4996, 0.6694], ["O", 0.6352, 0.1409, 0.465], ["O", 0.9285, 0.1566, 0.7649], ["O", 0.2744, 0.7151, 0.8042], ["O", 0.4333, 0.6412, 0.7097], ["Sc", 0.9084, 0.5653, 0.7241], ["O", 0.0491, 0.8158, 0.7737], ["Sc", 0.5074, 0.2397, 0.6216], ["Ti", 0.9443, 0.3005, 0.7955], ["O", 0.0505, 0.717, 0.951], ["Sc", 0.3946, 0.8307, 0.9104], ["Sc", 0.2398, 0.797, 0.5605], ["O", 0.5252, 0.9673, 0.502], ["Sc", 0.7476, 0.0826, 0.747], ["O", 0.0076, 0.5118, 0.6156], ["Sc", 0.3553, 0.0561, 0.8283], ["Sc", 0.2917, 0.1289, 0.5555], ["Sc", 0.9315, 0.9278, 0.5619], ["Sc", 0.8999, 0.3216, 0.8934], ["O", 0.2615, 0.9666, 0.5863], ["O", 0.9538, 0.5011, 0.8897], ["O", 0.9462, 0.5758, 0.7957], ["O", 0.476, 0.1312, 0.5669], ["Ti", 0.6321, 0.1273, 0.916], ["O", 0.4163, 0.0866, 0.6688], ["O", 0.9497, 0.7387, 0.6815], ["O", 0.2643, 0.1919, 0.8595], ["O", 0.7368, 0.6569, 0.4859], ["O", 0.7687, 0.0459, 0.5573], ["O", 0.8691, 0.3767, 0.9799], ["Ti", 0.6052, 0.9295, 0.839], ["Sc", 0.1254, 0.1203, 0.898], ["Sc", 0.7988, 0.1534, 0.6163], ["O", 0.9239, 0.0065, 0.6295], ["O", 0.8641, 0.3929, 0.7441], ["Sc", 0.1094, 0.3484, 0.6221], ["O", 0.8565, 0.784, 0.6043], ["O", 0.463, 0.399, 0.8329], ["Sc", 0.2908, 0.332, 0.8175], ["O", 0.4991, 0.3124, 0.6879], ["O", 0.5381, 0.6058, 0.6157], ["O", 0.5134, 0.1916, 0.9524], ["O", 0.1146, 0.3629, 0.7795], ["O", 0.3103, 0.6809, 0.8988], ["Sc", 0.6784, 0.7252, 0.6076], ["Ti", 0.433, 0.4725, 0.7125], ["Sc", 0.2717, 0.947, 0.6533], ["O", 0.5542, 0.5445, 0.8904], ["O", 0.7108, 0.0546, 0.9629], ["Sc", 0.6322, 0.3985, 0.8551]]}, "structure_after_r2scan": {"lattice_angstrom": [[10.88, 0.0, 0.0], [0.0, 10.88, 0.0], [0.0, 0.0, 30.225]], "sites_fractional": [["Si", 0.9684, 0.9747, 0.4586], ["Si", 0.2737, 0.2655, 0.4509], ["Si", 0.0195, 0.5315, 0.4487], ["Si", 0.2259, 0.7361, 0.4509], ["Si", 0.5359, 0.029, 0.4501], ["Si", 0.7233, 0.2533, 0.4486], ["Si", 0.4729, 0.4819, 0.455], ["Si", 0.775, 0.7584, 0.4468], ["Si", 0.1249, 0.3743, 0.409], ["Si", 0.3804, 0.1254, 0.4062], ["Si", 0.1177, 0.8812, 0.4088], ["Si", 0.3733, 0.6286, 0.4087], ["Si", 0.6154, 0.3859, 0.4039], ["Si", 0.8749, 0.1296, 0.4118], ["Si", 0.6296, 0.8754, 0.4066], ["Si", 0.8843, 0.6303, 0.3998], ["Si", 0.0001, 0.2494, 0.3628], ["Si", 0.2496, 0.0008, 0.3621], ["Si", 0.0069, 0.7582, 0.358], ["Si", 0.2501, 0.5005, 0.3618], ["Si", 0.4994, 0.251, 0.3591], ["Si", 0.7542, 0.0035, 0.3617], ["Si", 0.5002, 0.7505, 0.3619], ["Si", 0.7502, 0.5024, 0.3596], ["Si", 0.125, 0.125, 0.315], ["Si", 0.375, 0.375, 0.315], ["Si", 0.125, 0.625, 0.315], ["Si", 0.375, 0.875, 0.315], ["Si", 0.625, 0.125, 0.315], ["Si", 0.875, 0.375, 0.315], ["Si", 0.625, 0.625, 0.315], ["Si", 0.875, 0.875, 0.315], ["Si", 0.0, 0.0, 0.27], ["Si", 0.25, 0.25, 0.27], ["Si", 0.0, 0.5, 0.27], ["Si", 0.25, 0.75, 0.27], ["Si", 0.5, 0.0, 0.27], ["Si", 0.75, 0.25, 0.27], ["Si", 0.5, 0.5, 0.27], ["Si", 0.75, 0.75, 0.27], ["Si", 0.125, 0.375, 0.225], ["Si", 0.375, 0.125, 0.225], ["Si", 0.125, 0.875, 0.225], ["Si", 0.375, 0.625, 0.225], ["Si", 0.625, 0.375, 0.225], ["Si", 0.875, 0.125, 0.225], ["Si", 0.625, 0.875, 0.225], ["Si", 0.875, 0.625, 0.225], ["Si", 0.0, 0.25, 0.18], ["Si", 0.25, 0.0, 0.18], ["Si", 0.0, 0.75, 0.18], ["Si", 0.25, 0.5, 0.18], ["Si", 0.5, 0.25, 0.18], ["Si", 0.75, 0.0, 0.18], ["Si", 0.5, 0.75, 0.18], ["Si", 0.75, 0.5, 0.18], ["Si", 0.125, 0.125, 0.135], ["Si", 0.375, 0.375, 0.135], ["Si", 0.125, 0.625, 0.135], ["Si", 0.375, 0.875, 0.135], ["Si", 0.625, 0.125, 0.135], ["Si", 0.875, 0.375, 0.135], ["Si", 0.625, 0.625, 0.135], ["Si", 0.875, 0.875, 0.135], ["Si", 0.0038, 0.0002, 0.0891], ["Si", 0.2478, 0.2461, 0.0897], ["Si", 0.0022, 0.5001, 0.0882], ["Si", 0.2459, 0.7489, 0.0884], ["Si", 0.5022, 0.0011, 0.0903], ["Si", 0.7512, 0.2457, 0.0888], ["Si", 0.5019, 0.4992, 0.0881], ["Si", 0.7518, 0.7447, 0.0892], ["Si", 0.1206, 0.3652, 0.0429], ["Si", 0.3738, 0.1207, 0.0449], ["Si", 0.1208, 0.8742, 0.0414], ["Si", 0.3677, 0.6202, 0.0428], ["Si", 0.6256, 0.3668, 0.0426], ["Si", 0.8815, 0.1234, 0.0426], ["Si", 0.6274, 0.8746, 0.0458], ["Si", 0.8789, 0.6258, 0.0412], ["Si", 0.9754, 0.2682, 0.9928], ["Si", 0.2614, 0.9883, 0.9982], ["Si", 0.9804, 0.771, 0.9929], ["Si", 0.2675, 0.4636, 0.9995], ["Si", 0.4766, 0.2599, 0.9988], ["Si", 0.7751, 0.9762, 0.0011], ["Si", 0.472, 0.7774, 0.0049], ["Si", 0.77, 0.4766, 0.0004], ["Ti", 0.7753, 0.5071, 0.508], ["Ti", 0.1469, 0.9254, 0.7433], ["Sc", 0.1329, 0.5957, 0.9087], ["O", 0.8091, 0.3276, 0.8293], ["O", 0.859, 0.9449, 0.7164], ["O", 0.4332, 0.3804, 0.5847], ["O", 0.1906, 0.759, 0.6341], ["O", 0.3759, 0.1722, 0.7708], ["O", 0.5952, 0.4685, 0.7366], ["O", 0.197, 0.4916, 0.9544], ["O", 0.2802, 0.9313, 0.873], ["O", 0.6863, 0.3122, 0.6228], ["O", 0.3198, 0.43, 0.7545], ["Sc", 0.975, 0.1406, 0.6971], ["Sc", 0.0168, 0.6892, 0.6166], ["Sc", 0.3988, 0.7709, 0.7613], ["Ti", 0.6489, 0.5856, 0.7752], ["O", 0.5752, 0.858, 0.5753], ["O", 0.2795, 0.8578, 0.7195], ["O", 0.0088, 0.222, 0.9419], ["Ti", 0.6395, 0.6542, 0.9193], ["O", 0.012, 0.2324, 0.8513], ["Ti", 0.8262, 0.4281, 0.6137], ["O", 0.2289, 0.4908, 0.8437], ["Ti", 0.8689, 0.8735, 0.8909], ["O", 0.4197, 0.8416, 0.6473], ["O", 0.8689, 0.7985, 0.8358], ["O", 0.0819, 0.2959, 0.6851], ["Sc", 0.1301, 0.5881, 0.7972], ["O", 0.0207, 0.9536, 0.8817], ["O", 0.3801, 0.3697, 0.9872], ["O", 0.3092, 0.6187, 0.5755], ["O", 0.7014, 0.5435, 0.9591], ["O", 0.2843, 0.4637, 0.672], ["Sc", 0.7072, 0.3389, 0.7018], ["Ti", 0.1673, 0.4093, 0.7199], ["Ti", 0.5383, 0.9573, 0.6596], ["O", 0.2299, 0.1925, 0.4941], ["O", 0.2116, 0.2319, 0.5966], ["O", 0.7462, 0.3455, 0.4915], ["O", 0.5298, 0.0621, 0.8667], ["Sc", 0.1396, 0.8529, 0.8391], ["O", 0.0919, 0.5528, 0.7251], ["O", 0.8721, 0.8765, 0.9748], ["O", 0.5119, 0.6547, 0.796], ["O", 0.6761, 0.8349, 0.6598], ["Sc", 0.8572, 0.8246, 0.7702], ["O", 0.1977, 0.9915, 0.7948], ["O", 0.6141, 0.0722, 0.6239], ["O", 0.5284, 0.7362, 0.9566], ["O", 0.0647, 0.6838, 0.853], ["Sc", 0.3498, 0.6649, 0.6438], ["Ti", 0.5855, 0.0099, 0.5528], ["O", 0.2756, 0.7972, 0.4959], ["O", 0.8642, 0.8633, 0.4712], ["O", 0.9367, 0.5032, 0.4937], ["O", 0.0474, 0.7866, 0.5609], ["O", 0.3712, 0.3747, 0.4656], ["O", 0.5532, 0.7971, 0.8757], ["O", 0.7464, 0.9766, 0.8827], ["O", 0.7966, 0.1722, 0.6848], ["O", 0.6249, 0.216, 0.7489], ["Ti", 0.8454, 0.8637, 0.6608], ["O", 0.4691, 0.9143, 0.8004], ["O", 0.0067, 0.0101, 0.5089], ["O", 0.7251, 0.5487, 0.828], ["O", 0.7949, 0.7091, 0.9024], ["O", 0.126, 0.6275, 0.4647], ["O", 0.7046, 0.2661, 0.9002], ["Ti", 0.4768, 0.1599, 0.7243], ["Ti", 0.4482, 0.528, 0.5637], ["O", 0.1152, 0.0189, 0.6931], ["O", 0.5717, 0.0058, 0.7172], ["O", 0.7593, 0.6807, 0.7455], ["Sc", 0.3954, 0.5807, 0.8478], ["O", 0.3684, 0.8791, 0.9815], ["Ti", 0.8899, 0.6164, 0.8489], ["O", 0.7193, 0.9422, 0.7926], ["O", 0.7591, 0.5275, 0.5688], ["O", 0.2084, 0.0506, 0.9541], ["O", 0.922, 0.2812, 0.6083], ["O", 0.5185, 0.5245, 0.5053], ["O", 0.7955, 0.4899, 0.6682], ["O", 0.6288, 0.1435, 0.4635], ["O", 0.922, 0.1484, 0.7625], ["O", 0.272, 0.711, 0.8023], ["O", 0.4244, 0.6369, 0.7076], ["Sc", 0.9014, 0.5585, 0.7216], ["O", 0.0462, 0.8159, 0.7716], ["Sc", 0.4973, 0.2388, 0.6194], ["Ti", 0.9405, 0.2905, 0.7945], ["O", 0.0427, 0.7199, 0.9482], ["Sc", 0.3907, 0.8281, 0.9109], ["Sc", 0.2277, 0.7937, 0.5582], ["O", 0.5123, 0.9716, 0.4991], ["Sc", 0.7384, 0.0723, 0.7447], ["O", 0.995, 0.5065, 0.6132], ["Sc", 0.3547, 0.0524, 0.8277], ["Sc", 0.2774, 0.1248, 0.552], ["Sc", 0.9177, 0.9223, 0.5575], ["Sc", 0.8987, 0.3157, 0.8921], ["O", 0.2485, 0.9633, 0.5845], ["O", 0.9505, 0.4963, 0.886], ["O", 0.9413, 0.5825, 0.7922], ["O", 0.4615, 0.1298, 0.5656], ["Ti", 0.6284, 0.1258, 0.916], ["O", 0.4035, 0.0812, 0.6673], ["O", 0.9363, 0.7299, 0.6778], ["O", 0.2634, 0.1883, 0.8587], ["O", 0.7315, 0.6586, 0.4851], ["O", 0.7543, 0.0424, 0.5549], ["O", 0.8695, 0.3746, 0.9792], ["Ti", 0.6022, 0.9238, 0.8387], ["Sc", 0.1273, 0.1148, 0.8982], ["Sc", 0.7867, 0.146, 0.6139], ["O", 0.9096, 0.9984, 0.6269], ["O", 0.858, 0.3865, 0.7427], ["Sc", 0.0969, 0.3444, 0.6194], ["O", 0.8421, 0.7785, 0.6007], ["O", 0.4607, 0.3963, 0.831], ["Sc", 0.2868, 0.3288, 0.8165], ["O", 0.4897, 0.3063, 0.6863], ["O", 0.5233, 0.6057, 0.6116], ["O", 0.5111, 0.1935, 0.9514], ["O", 0.1093, 0.3563, 0.7779], ["O", 0.3064, 0.6789, 0.8972], ["Sc", 0.6632, 0.7254, 0.6033], ["Ti", 0.4243, 0.4681, 0.7105], ["Sc", 0.258, 0.9434, 0.6505], ["O", 0.5532, 0.5424, 0.8883], ["O", 0.7072, 0.0521, 0.9621], ["Sc", 0.6287, 0.3951, 0.8545]]}, "definitions": "The barrier for holes is the channel's valence edge less the insulator's, and that for electrons is the insulator's conduction edge less the channel's. By our own rule, the glass's valence edge passes over one filled level for every 20 anions, which in oxides usually puts it 0.2 to 0.7 eV under the highest, and with nitrogen can put it further. Its conduction edge passes over up to as many empty levels that are spread over fewer than ten atoms.", "run_times": ["r²SCAN and HSE06 on the channel's crystal in our DFT code (8 atoms): 26 s on 16 vCPUs (Intel Xeon).", "melt, quench and vibrations of the glass with PET-MAD, 6 runs (108 atoms): 1,281 to 2,616 s each on 4 vCPUs (AMD EPYC, Intel Xeon).", "r²SCAN relaxation of the glass in our DFT code, 6 runs (108 atoms): 129 to 663 s each on 16 vCPUs (AMD EPYC, Intel Xeon).", "levels of the glass in our DFT code, once with HSE06 and twice with dielectric-dependent PBE0, 6 runs (108 atoms): 391 to 522 s each on 16 vCPUs (AMD EPYC, Intel Xeon).", "melt and quench of the insulator on the channel with PET-MAD, 10 runs (220 atoms): 527 to 1,508 s each on 16 vCPUs (AMD EPYC, Intel Xeon).", "r²SCAN relaxation of the stack in our DFT code, 10 runs (220 atoms): 136 to 450 s each on 16 vCPUs (AMD EPYC, Intel Xeon)."]}